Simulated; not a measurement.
{"formula": "Ba2Fe6O11", "space_group": "Pnnm", "property": "magnetic ordering temperature, exchange couplings and magnons", "method": {"name": "r²SCAN linear response, with a classical Monte Carlo", "program": "The DFT code and UppASD 6.0.2", "known_error": "On insulators it came within a fifth of the measured ordering temperature for 10 of 16 in our first test, but within a quarter for only 3 of 11 in a second, where it gave 0.5 to 5 times the measured one."}, "notes": ["These values belong to the calculated collinear order, which may well not be the real one, and another order would have others.", "The spins are turned slightly, with all the electrons free to relax, and the energy is mapped on E = −Σ J e·e over pairs of unit vectors, so a positive J favours parallel spins.", "The response is on a k-mesh of 24 points, with 772 empty bands and a smearing of 0.05 eV.", "The response leaves out the U with which the crystal was relaxed.", "The model leaves out anisotropy, which can hold a collinear order against a small gain.", "The Curie–Weiss temperature is much rougher than an ordering temperature, and can have the wrong sign where couplings compete.", "The spins' sizes are as the DFT code shares out the whole cell's spin among its atoms, which gives them much of what they induce around them.", "A coupling's neighbours are the number of such pairs that an atom of its first site has, on average.", "With the same couplings, quantum spins S would have mean-field and Curie–Weiss temperatures (S + 1)/S times as large as these classical ones.", "For Cr, Mn, Fe and Ni, r²SCAN's couplings are about 1.1 to 1.7 times too strong (judging by Alaei et al., arXiv:2504.15764). Classical spins order too low, which partly hides that in the temperature.", "An element's sites are numbered as they come in the structure.", "The remaining notes are on the crystal's structure and ground state.", "In our tests on oxides, the gap in r²SCAN with a U missed measured ones by 0.5 eV on average, and was about as often too wide as too narrow.", "r²SCAN+U can choose the wrong magnetic order, or give one to a crystal that really has none."], "caution": "Some of these results are doubtful; see the notes after them.", "values": {"neel_temperature_K": null, "mean_field_temperature_K": null, "curie_weiss_temperature_K": -1330, "model_keeps_the_order": false, "magnon_bandwidth_meV": null, "mean_spins_as_shares_of_the_whole_spin_μB": {"Fe1": 4.43, "Fe2": 4.51, "Fe3": 4.37, "Fe4": 4.14, "Fe5": 4.1}, "chief_couplings": [{"pair": "Fe1–Fe3", "distance_Å": 2.96, "neighbours": 1, "spins": "parallel", "J_meV": 6.9}, {"pair": "Fe1–Fe3", "distance_Å": 2.96, "neighbours": 1, "spins": "opposed", "J_meV": 2.2}, {"pair": "Fe2–Fe3", "distance_Å": 3.0, "neighbours": 2, "spins": "opposed", "J_meV": -11.1}, {"pair": "Fe2–Fe3", "distance_Å": 3.0, "neighbours": 2, "spins": "parallel", "J_meV": -1.3}, {"pair": "Fe3–Fe3", "distance_Å": 3.01, "neighbours": 1, "spins": "opposed", "J_meV": -9.6}, {"pair": "Fe4–Fe4", "distance_Å": 3.18, "neighbours": 1, "spins": "opposed", "J_meV": -64.7}, {"pair": "Fe5–Fe5", "distance_Å": 3.18, "neighbours": 2, "spins": "opposed", "J_meV": -82.5}, {"pair": "Fe5–Fe5", "distance_Å": 3.68, "neighbours": 1, "spins": "opposed", "J_meV": -107.3}, {"pair": "Fe2–Fe4", "distance_Å": 3.34, "neighbours": 2, "spins": "opposed", "J_meV": -54.7}, {"pair": "Fe2–Fe4", "distance_Å": 3.34, "neighbours": 2, "spins": "parallel", "J_meV": -37.8}, {"pair": "Fe3–Fe4", "distance_Å": 3.36, "neighbours": 2, "spins": "opposed", "J_meV": -43.1}, {"pair": "Fe3–Fe4", "distance_Å": 3.43, "neighbours": 2, "spins": "opposed", "J_meV": -54.4}, {"pair": "Fe4–Fe5", "distance_Å": 3.45, "neighbours": 1, "spins": "opposed", "J_meV": -119.8}, {"pair": "Fe1–Fe4", "distance_Å": 3.45, "neighbours": 2, "spins": "opposed", "J_meV": -64.0}, {"pair": "Fe1–Fe4", "distance_Å": 3.45, "neighbours": 2, "spins": "parallel", "J_meV": -46.4}]}, "structure": {"cell": {"a": 5.193, "b": 23.08, "c": 8.928}, "sites": [["Ba", "4g", -0.0318, 0.1541, 0], ["Ba", "4g", 0.3891, 0.3598, 0], ["Fe", "2a", 0, 0, 0], ["Fe", "2c", 0, 0.5, 0], ["Fe", "4e", 0, 0, 0.3317], ["Fe", "8h", 0.0082, 0.5735, 0.3222], ["Fe", "8h", 0.1145, 0.7142, 0.2062], ["O", "4g", 0.0621, 0.7038, 0], ["O", "4g", 0.3232, 0.9454, 0], ["O", "4g", 0.33, 0.545, 0], ["O", "8h", 0.0115, 0.3463, 0.3202], ["O", "8h", 0.0291, 0.2144, 0.2621], ["O", "8h", 0.1457, 0.0504, 0.1632], ["O", "8h", 0.1797, 0.4513, 0.1579]], "relaxed_in": "r²SCAN+U (U = 2.5 eV on Fe)", "starting_structure": "a measured one from the Crystallography Open Database"}, "ground_state": {"method": "r²SCAN+U", "program": "dft", "energy_above_hull_meV_per_atom": 10, "magnetic_order": "antiferromagnetic"}, "notes_on_the_results": {"notes": ["In this calculation it is an insulator. The moments on O3 (0.12 μB), O6 (0.15 μB) and O7 (0.15 μB) count as induced, and not as spins.", "All of one atom's couplings add up to: Fe1 +51.2, Fe2 +49.4, Fe3 +222, Fe4 +306, Fe5 +400 meV. In such a sum each counts as positive where it favours this order. The model fades them out between 7 and 14 Å, and each sum is of the faded ones, though the chief couplings are given whole. Pairs that the crystal's symmetry relates have different couplings in this order, which no Heisenberg model on a rigid lattice would give. The couplings are therefore averaged, and then add up to: Fe1 +0.50, Fe2 −5.48, Fe3 +209, Fe4 +286, Fe5 +400 meV. In the model, parallel spins lie 306 meV per spin above this order, with the structure held.", "Cooled in UppASD, the model ends in a spiral or canted state, 12 meV per spin below this order. That gain is 8.5% of the cooled state's energy. In that state the Fe2–Fe4 pairs at 3.34 Å that are parallel in this order have a mean cosine of −0.53, and the Fe1–Fe4 pairs at 3.45 Å that are parallel in this order have a mean cosine of −0.53. That is for the averaged couplings. With those that were calculated, a small turn lowers this order's energy markedly, so a canted state or another order may lie lower.", "In a classical Monte Carlo (UppASD) the cooled state orders at 687 K, against 1330 K in mean field. Since that state isn't the collinear order that was calculated, neither of its temperatures is given as a value. Couplings from small turns may not hold so far from the calculated order, so they suggest only that turning some spins would lower it.", "The remaining notes are on the crystal's structure and ground state.", "The crystal's relaxation moved far from the starting structure.", "A non-collinear magnetic order, of which none was calculated, is likely to be lower.", "In its magnetic order, a distortion shifts atoms by up to 0.03 Å, which is averaged out in the structure that is given."]}, "run_times": {"this_property": ["r²SCAN single point (76 atoms, 18 k-points, spin-polarised, light settings): 40 s on 16 vCPUs (AMD EPYC).", "r²SCAN single point with exchange couplings (76 atoms, 24 k-points, spin-polarised): 4.2 h on 32 vCPUs (Intel Xeon).", "UppASD, classical Heisenberg Monte Carlo temperature scan with the model's ground state (24 spins and 3,150 couplings per cell, supercells of some thousands of spins): 59 s on 16 vCPUs (AMD EPYC).", "Together these used 135 vCPU-hours."]}}